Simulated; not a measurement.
{"step": "AlBr3* → AlBr2* + Br*", "face": "W(110)", "about": "Part of a network of reactions for the thermal atomic layer deposition of W on itself. The slab was cut from the crystal at rev-vdW-DF2's lattice (a = 3.172 Å), and is 6.7 Å thick, with its lowest 50% of atoms held. In rev-vdW-DF2's tests of this slab with Cl, CO and an adatom, a finer k-mesh than the energies' moved an energy of adsorption by up to 0.04 eV (2.1%), a wider cell (where the site was the same) by 0.010 eV (0.5%), and more held layers by 0.02 eV (0.8%), where the percentages are of those energies' mean size.", "method": "Plane-wave PAW DFT in our DFT code. rev-vdW-DF2 made the structures and vibrations, from starts that learned potentials proposed, and r²SCAN+rVV10, optB88-vdW and RPBE are single points on those structures. optB88-vdW is close kin to rev-vdW-DF2, so their agreement shows little, and RPBE has no dispersion, so it binds large fragments too weakly. A star marks what is adsorbed. Each fragment is alone in its cell on a clean face, where a film that grows is crowded and rough. Energies are electronic, with no zero-point energy unless they say so. The slab is W64, with its lowest 32 atoms held, in a cell of 1.14 nm² by 25 Å, with a dipole correction. Its k-mesh is 3×3 for structures and 3×3 for energies, which are extrapolated from a Gaussian smearing of 0.2 eV. Each energy had a search for lower electronic states. rev-vdW-DF2's also tested for a magnet, and the other methods have spin only where it found one. Wavenumbers are with the slab held still, so by the reduced mass the stretch of a bond to one of its atoms is too low, by up to about half where that atom is much the lighter. Reactants and products are each at their lowest found, and apart, from runs that aren't among those timed here. Free molecules and solids were relaxed in rev-vdW-DF2 too, in cells and meshes of their own, and each method has one cutoff for them and the slab. Atoms count as bonded within 1.22 times the sum of their covalent radii plus 0.1 Å, and hollows of different stacking aren't told apart.", "search": "The learned potential PET-MAD began 18 scans and 40 guesses with the bonds half made, and refined the lowest, which it also tried at 24 other places. Another learned potential climbed from 32 copies of the lowest tops. DFT tried 3 of the lowest paths, and a lower one may exist. Moves between sites and conformers are taken to be faster than the step. One calculator jumped between all these structures, which is the likely cause of any warning on its trajectory's energy.", "known_errors": ["Against 15 barriers of small molecules on Ru, Rh, Ir and NiAl, derived from measurements (three are those of functionals that match molecular beams, one of them RPBE), the mean absolute error was 0.41 eV (46% of the mean size) in rev-vdW-DF2, 0.50 (55%) in r²SCAN+rVV10, 0.35 (39%) in optB88-vdW and 0.16 (18%) in RPBE. On average rev-vdW-DF2 put the 7 from the gas 0.56 eV (77%) too low, the 5 splittings on the surface 0.29 eV (31%) too low and the 3 recombinations 0.28 eV (22%) too high. In rev-vdW-DF2, 29 differences between them of over 0.2 eV (0.87 on average) were 58% off, and 86% had the right sign. So rev-vdW-DF2 missed our pass mark (0.2 eV and 25%, with differences under 50% off and 85% right in sign). RPBE met it. Trends between faces are barely tested. No measured case had a halogen, a precursor or a large ligand, or was on Mo or a silicide.", "In all 26 whole reactions that were checked against tabulated enthalpies (of metal halides, carbonyls and RuO₄), all four methods put the way from the gaseous precursor to the film too far uphill, by a mean 1.6 to 1.9 eV a molecule (47% to 57% of the mean size). Their spread doesn't show this error, and how it's shared among the steps is unknown.", "A random 162 steps were searched again on PET-MAD alone, about three times as hard and from another seed. In rev-vdW-DF2 its top was over 0.1 eV lower (about 14% of a typical barrier) in 24, and that much higher in 11. Only 10 of the lower ones were converged saddles that lead to the products, and those were at most 0.5 eV lower.", "As a test of the program alone, VASP made r²SCAN+rVV10 single points on the same structures for 1099 steps of smaller fragments without spin. Its barriers differed from our DFT code's by a mean 0.004 eV (0.6% of their mean size), and by at most 0.03."], "outcome": "The top is a saddle that was converged on DFT's forces, with a negative curvature along its mode. DFT relaxations from its two sides gave the structures before and after it. Those could stop at 0.05 eV/Å, so either may be a shelf and no true minimum.", "top_above_the_reactants_eV": {"rev-vdW-DF2": 0.0, "r²SCAN+rVV10": 0.01, "optB88-vdW": 0.01, "RPBE": 0.02, "range": "0.02 eV, of values near zero (0.01 eV without RPBE)"}, "top_above_the_free_molecule_eV": {"rev-vdW-DF2": -2.77, "r²SCAN+rVV10": -3.13, "optB88-vdW": -2.69, "RPBE": -1.49, "range": "1.64 eV, 65% of their mean size (0.44 eV without RPBE)", "signs": "agree"}, "reaction_energy_eV": {"rev-vdW-DF2": -0.77, "r²SCAN+rVV10": -0.84, "optB88-vdW": -0.67, "RPBE": -0.78, "range": "0.17 eV, 22% of their mean size (0.17 eV without RPBE)", "signs": "agree"}, "rates": {"about": "By transition-state theory, at kT/h over the highest in free energy of the top and the two sides, with no tunnelling, diffusion or count of equivalent paths. Where two fragments meet, a constant is per site, and is to be multiplied by both coverages. The adsorbate's atoms vibrate harmonically on a rigid slab, with imaginary modes and those under 50 cm⁻¹ raised to that, which understates the entropy of what is loosely bound.", "°C": [200, 300, 400], "forward": {"rev-vdW-DF2_zero_point_change_to_the_top_eV": -0.01, "rev-vdW-DF2_prefactor_over_the_top_at_300_°C_per_s": "2.3e+12", "log10_rate_constant_per_s": {"rev-vdW-DF2": [12.4, 12.4, 12.4], "r²SCAN+rVV10": [12.3, 12.3, 12.3], "optB88-vdW": [12.3, 12.3, 12.3], "RPBE": [12.2, 12.3, 12.3], "range": [0.2, 0.1, 0.1], "range_without_RPBE": [0.1, 0.1, 0.1]}}, "backward": {"rev-vdW-DF2_zero_point_change_to_the_top_eV": 0.0, "rev-vdW-DF2_prefactor_over_the_top_at_300_°C_per_s": "3.8e+12", "log10_rate_constant_per_s": {"rev-vdW-DF2": [4.3, 5.8, 6.8], "r²SCAN+rVV10": [3.5, 5.1, 6.2], "optB88-vdW": [5.3, 6.6, 7.4], "RPBE": [4.1, 5.5, 6.6], "range": [1.8, 1.5, 1.2], "range_without_RPBE": [1.8, 1.5, 1.2]}}, "from_the_gas": {"about": "Of an ideal gas that is trapped at every collision, and then either leaves or takes this step, on 15 sites a nm².", "collisions_per_site_and_s_at_10_Pa": [4900.0, 4500.0, 4100.0], "log10_chance_per_collision": {"rev-vdW-DF2": [0.0, 0.0, 0.0], "r²SCAN+rVV10": [0.0, 0.0, 0.0], "optB88-vdW": [0.0, 0.0, 0.0], "RPBE": [0.0, 0.0, 0.0], "range": [0.0, 0.0, 0.0], "range_without_RPBE": [0.0, 0.0, 0.0]}}}, "in_rev-vdW-DF2": {"apart": {"AlBr3*": "Al to 3 W; Br to 1 W (×3)", "AlBr2*": "Al to 3 W; Br to 3 W", "Br*": "Br to 3 W"}, "along_the_path": {"before": {"eV_against_the_top_on_the_structures_mesh": -0.01, "parting_Al1–Br4_Å": 2.43, "bonded": "Al to 3 W; Br to 1 W (×3)"}, "top": {"eV_against_the_top_on_the_structures_mesh": 0.0, "parting_Al1–Br4_Å": 2.56, "bonded": "Al to 3 W; Br to 1 W (×3)"}, "after": {"eV_against_the_top_on_the_structures_mesh": -0.24, "parting_Al1–Br4_Å": 3.53, "bonded": "Al to 3 W; Br to 1 W (×2); Br to 3 W"}}, "at_the_top": {"bonds_to_the_slab_Å": {"Al1–W(s)": [2.64, 2.77, 2.77], "Br2–W(s)": [2.95], "Br3–W(s)": [2.95], "Br4–W(s)": [2.77]}, "own_bonds_Å": {"Al1–Br2": 2.34, "Al1–Br3": 2.35, "Al1–Br4": 2.56}, "bader_charge_e": -0.32, "bader_charges_e": {"Al1": 1.68, "Br2": -0.69, "Br3": -0.69, "Br4": -0.62}, "work_function_eV": {"clean": 5.02, "with_it": 4.75}, "d_band_centre_of_the_bonded_atoms_when_clean_eV": 0.0, "largest_move_of_a_slab_atom_Å": 0.09, "wavenumbers_cm-1": "24i 28 36 49 56 72 75 93 146 223 354 386", "structure_Å": "Al1 0.00 0.00 2.16; Br2 1.91 1.07 2.99; Br3 -0.37 -2.17 2.99; Br4 -2.07 1.44 2.57; W(s) 1.57 0.91 0.06; W(s) -0.33 -1.78 0.06; W(s) -1.23 0.87 0.00"}}, "notes": ["No barrier was sought between the gas and its adsorbed state."], "doubts": ["Some of these results are doubtful; see the notes after them."], "notes_on_the_results": {"doubts": ["AlBr3* has a pose 0.30 eV lower in rev-vdW-DF2 that counts as broken, though its Al–Br distance is only 3.24 Å, so its energy depends on where a bond is taken to end.", "AlBr2* is 0.36 eV higher in rev-vdW-DF2 in the lowest pose found with no bond past the usual limit."]}, "run_times": ["a search for a fragment's poses with the learned potential PET-MAD (68 atoms): 510 s on 16 vCPUs (Intel Xeon).", "a search for a step's saddles with the learned potential PET-MAD (68 atoms): 828 s on 16 vCPUs (AMD EPYC).", "rev-vdW-DF2 search for a saddle and its ends in our DFT code, with the learned potential PET-MAD choosing the steps, 2 runs (68 atoms): 672 to 2,284 s each on 16 vCPUs (Intel Xeon).", "rev-vdW-DF2 relaxation of a slab in our DFT code (64 atoms): 78 s on 16 vCPUs (Intel Xeon).", "rev-vdW-DF2 single point on a slab in our DFT code, with a search for lower electronic states, 3 runs (64 to 68 atoms): 122 to 416 s each on 16 vCPUs (AMD EPYC, Intel Xeon).", "r²SCAN+rVV10 single point on a slab in our DFT code, with a search for lower electronic states, 2 runs (64 to 68 atoms): 151 to 516 s each on 16 vCPUs (AMD EPYC, Intel Xeon).", "optB88-vdW single point on a slab in our DFT code, with a search for lower electronic states, 2 runs (64 to 68 atoms): 45 to 62 s each on 16 vCPUs (AMD EPYC).", "RPBE single point on a slab in our DFT code, with a search for lower electronic states, 2 runs (64 to 68 atoms): 29 to 77 s each on 16 vCPUs (AMD EPYC, Intel Xeon).", "searches for saddles and their ends with a learned potential, and not DFT (68 atoms): 22 s on one shared H100.", "rev-vdW-DF2 force constants of an adsorbate by finite differences in our DFT code (68 atoms): 595 s on 16 vCPUs (AMD EPYC)."]}